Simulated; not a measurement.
{"formula": "CdO", "space_group": "P6_3/m", "property": "band gap", "method": {"name": "HSE06, without phonons or spin–orbit coupling, but for the values that name the coupling", "program": "dft", "known_error": "In our tests on 31 oxides and halides of Zn, Cd, Ga, In, Ge, Sn or Sb, HSE06's gap was nearly always narrower than the measured one, by 0.55 eV on average."}, "structure": {"cell": {"a": 8.582, "c": 3.698}, "sites": [["Cd", "6h", 0.0854, 0.407, 0.25], ["O", "6h", 0.0742, 0.6672, 0.25]], "relaxed_in": "r²SCAN", "starting_structure": "a calculated one from the Alexandria database"}, "values": {"band_gap_eV": 1.48, "gap_type": "direct", "valence_top_at": "Γ", "conduction_bottom_at": "Γ", "least_direct_gap_eV": 1.48, "band_gap_with_spin_orbit_eV": 1.48}, "measured": ["Measured on CdO (phase not stated): band gap 0.84 eV (indirect).", "Measured on CdO (Fm-3m): optical gap 2.3 eV (undoped).", "Measured on CdO (Fm-3m): optical gap 2.5 eV.", "Measured on CdO (Fm-3m): smallest direct gap 2.28 eV.", "Measured on CdO (rocksalt, Fm-3m): smallest direct gap 2.3 eV (optical band gap).", "Measured on CdO (cubic, Fm-3m): smallest direct gap 2.27 eV."], "ground_state": {"method": "r²SCAN", "program": "dft", "energy_above_hull_meV_per_atom": 167, "band_gap_eV": 0.5, "magnetic_order": "none"}, "notes_on_the_results": {"notes": ["Spin–orbit coupling doesn't change the gap in r²SCAN on this structure, and so is taken not to change HSE06's.", "The remaining notes are on the crystal's structure and ground state.", "The crystal lies 167 meV per atom above another structure of this formula, a measured one (COD 9006671) in space group Fm-3m."]}, "run_times": {"this_property": ["HSE06 single point with band energies (12 atoms, 128 k-points, bands at 1 k-point): 28 s on 16 vCPUs (AMD EPYC).", "r²SCAN+SOC single point with band energies (12 atoms, 128 k-points, with a search for the band edges over many further k-points): 25 s on 16 vCPUs (Intel Xeon).", "Together these used 14 vCPU-minutes.", "Of these, the runs added for a study of the band edges with spin–orbit coupling (methods run: r²SCAN+SOC) used 6.7 vCPU-minutes.", "A calculation may also rest on runs that weren't added for it."]}}